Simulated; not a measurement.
{"material": "amorphous Ti₃₈Zr₃₃Nb₂₉ oxide", "nominal_atomic_percent": {"Nb": 9.22, "O": 68.2, "Ti": 12.08, "Zr": 10.49}, "how_its_cells_were_made": "The learned potential PET-MAD-S 1.6 cooled 6 melts of about 100 atoms (starting temperature 3500 to 4200 K) at 78 to 93 K/ps, with its pressure corrected to DFT's, to 45% of their starting temperature, and then to 300 K in a few ps. VASP, in r²SCAN+rVV10 without spin, then relaxed each glass's atoms and volume at 0 K. Springs kept the hot anions from pairing. So fast a quench leaves more disorder than a real glass has, and the composition may really crystallise or unmix.", "cell": "Number 6 of 6. One cell's values scatter about the glass's.", "atoms_in_the_cell": {"Nb": 10, "O": 71, "Ti": 12, "Zr": 11}, "structure": {"method": "A learned potential's quench, last relaxed in r²SCAN+rVV10 by our DFT code.", "cubic_cell_side_angstrom": 10.96, "positions_angstrom": {"Nb": [[1.59, 0.49, 8.16], [2.5, 8.58, 3.6], [9.19, 4.57, 2.41], [5.84, 6.88, 1.92], [8.41, 2.55, 5.3], [9.3, 10.41, 4.86], [2.83, 1.86, 0.56], [2.8, 5.27, 2.12], [5.06, 1.75, 6.88], [5.91, 6.84, 5.32]], "O": [[10.06, 3.07, 10.31], [4.73, 1.75, 0.31], [2.63, 4.56, 6.72], [5.0, 3.14, 8.04], [8.25, 7.18, 10.19], [5.91, 5.37, 0.61], [0.35, 6.41, 6.69], [7.51, 6.72, 6.26], [9.9, 6.29, 3.19], [8.13, 3.68, 1.14], [10.83, 8.65, 0.07], [5.38, 10.85, 2.81], [8.42, 0.8, 6.25], [3.33, 8.51, 10.32], [3.28, 10.81, 0.97], [5.96, 0.53, 7.93], [0.71, 4.47, 4.7], [3.25, 4.21, 3.76], [7.76, 6.31, 1.91], [8.93, 4.9, 8.78], [10.09, 9.98, 6.59], [1.74, 10.42, 6.47], [1.29, 5.16, 1.17], [3.44, 5.86, 8.9], [3.12, 1.36, 7.3], [5.91, 3.0, 2.52], [10.73, 10.49, 3.66], [0.56, 10.95, 1.12], [10.51, 3.36, 2.44], [6.72, 3.24, 10.29], [5.76, 8.17, 8.67], [1.44, 1.83, 4.9], [1.76, 3.11, 10.58], [2.59, 10.47, 3.9], [0.97, 9.75, 8.84], [9.83, 5.51, 0.36], [3.91, 6.62, 1.55], [9.89, 7.85, 8.4], [6.95, 0.43, 0.23], [7.53, 10.38, 4.22], [10.94, 1.35, 7.99], [9.31, 10.87, 10.12], [3.91, 9.59, 7.89], [9.36, 8.41, 4.6], [1.17, 8.31, 5.04], [9.34, 1.02, 1.53], [3.94, 2.4, 5.23], [5.74, 4.86, 5.87], [2.24, 0.66, 9.94], [4.76, 10.95, 5.58], [9.5, 1.55, 4.18], [8.84, 9.05, 1.85], [4.36, 8.38, 3.93], [6.45, 2.4, 5.55], [2.06, 6.54, 3.56], [2.02, 1.99, 2.2], [6.53, 5.73, 8.8], [9.43, 3.44, 6.49], [8.46, 1.94, 8.69], [5.81, 8.52, 1.1], [2.17, 7.59, 7.81], [5.46, 5.78, 3.61], [8.18, 3.99, 3.94], [3.71, 3.86, 1.1], [6.07, 8.81, 5.91], [0.75, 6.19, 9.69], [7.69, 9.5, 7.97], [6.76, 7.9, 3.6], [4.57, 6.89, 6.64], [1.96, 8.66, 1.89], [0.59, 4.13, 8.49]], "Ti": [[5.69, 9.67, 7.5], [8.58, 7.78, 3.04], [2.75, 0.56, 5.34], [3.81, 7.93, 8.73], [1.7, 5.68, 7.96], [0.44, 4.39, 10.51], [5.72, 9.9, 4.3], [9.77, 10.3, 0.83], [2.17, 3.57, 5.19], [9.79, 3.39, 8.39], [5.56, 3.43, 0.81], [10.19, 7.19, 10.18]], "Zr": [[0.56, 8.53, 7.1], [7.77, 5.16, 10.52], [9.04, 0.07, 8.09], [5.31, 10.56, 0.91], [5.27, 3.71, 4.24], [7.76, 7.45, 8.22], [8.28, 1.85, 10.8], [1.81, 9.66, 0.02], [0.15, 1.32, 2.75], [0.35, 6.42, 4.66], [4.95, 5.13, 7.79]]}}, "density": {"method": "The volume that VASP's r²SCAN+rVV10 gave after the learned potential's quench.", "known_error": "It was 4% from the measured density (root mean square) in 45 oxide glasses and dense films.", "g_per_cm3": 4.59}, "thermal_conductivity": {"method": "Calculated by the harmonic theory of Allen and Feldman, in r²SCAN+rVV10 without spin, by our plane-wave PAW DFT code. That relaxed the cell's atoms again at its volume, to 0.003 eV/Å, and found its force constants by perturbation theory, at 500 eV and Γ. They were interpolated to 4×4×4 wavevectors, with the long-ranged forces of the Born charges. A mode's diffusivity sums its couplings to the others by the heat flux, and we gave that sum's delta function a Gaussian's standard deviation of 1.1 meV, which is four spacings of the lower half of the modes. The modes have Bose–Einstein statistics, and the structure is frozen at every temperature. Anharmonicity, the long free paths of sound waves, any electrons' heat and a film's interfaces are left out.", "known_error": "It usually reads low, and it failed its check on films. For about 55 bulk oxide glasses at room temperature, it gave a median 0.8 of the measured value, and 0.65 to 1.1 for eight in ten. About a quarter of those were measured as diffusivities, which we multiplied by our own heat capacities. For 19 oxide and nitride films the median was 0.8 too, but that range was 0.5 to 1.6, and it predicted the changes between one laboratory's films no better than assuming none. In–Zn and In–Ga–Zn oxides read 0.45 to 0.75, and no oxide of Hf or Zr could be checked. Other temperatures are nearly unchecked, and the cold values can be much lower still, as Si₃N₄'s was at 100 K.", "cautions": ["Some of these results are doubtful; see the notes after them."], "at_300_k_w_per_m_k": 0.972, "along_x_y_and_z_at_300_k_w_per_m_k": [0.987, 1.04, 0.887], "by_temperature_w_per_m_k": {"100 K": 0.466, "150 K": 0.655, "200 K": 0.795, "250 K": 0.897, "300 K": 0.972, "400 K": 1.07, "500 K": 1.12, "600 K": 1.16}, "notes_on_the_results": {"cautions": ["In this cell, some interpolated modes away from Γ are imaginary, and are left out."]}}, "dielectric_response": {"method": "Perturbation theory in r²SCAN+rVV10 by our DFT code, on a shifted 2×2×2 mesh, with the ions' part from the harmonic modes at Γ. One soft mode can dominate that part in a cell.", "known_error": "These weren't themselves checked against measurements. In 356 oxide cells both constants were a median 2% above those of a method in VASP, whose static constant erred by about 25% against measured oxides. That one was 1.6 to 1.8 times too high for five of nine films with much La or Zr, and only 0.4 to 0.6 of the four highest measured constants, those of Nb₂O₅, SrTa₂O₆, LaLuO₃ and a bismuth borate.", "electronic_dielectric_constant": 4.89, "static_dielectric_constant": 30.8, "mean_born_charges_e": {"Nb": 5.96, "O": -2.55, "Ti": 5.03, "Zr": 5.55}}, "run_times": ["r²SCAN+rVV10 relaxation, perturbation theory with a field and Allen–Feldman sums in our DFT code (104 atoms): 592 s on 16 vCPUs (AMD EPYC)."]}